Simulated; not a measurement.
{"formula": "RhAt3", "space_group": "C2/m", "property": "band gap", "method": {"name": "HSE06, without phonons or spin–orbit coupling, but for the values that name the coupling", "program": "dft", "known_error": "In our tests on 13 compounds of Ru, Rh or Os without moments, to which it gave under 2.3 eV, HSE06's gap was always wider than the measured one, by 0.35 eV on average."}, "notes": ["HSE06's band edges were sought on its k-mesh, at points where the ground state's bands lie at or near their edges, and where its own levels pointed to a narrower gap. So a place that symmetry doesn't fix is usually taken from those bands, and is only rough.", "The change that spin–orbit coupling makes to the gap is from HSE06 made self-consistent with it.", "Coordinates of k are in the reciprocal axes of the conventional cell.", "The remaining notes are on the crystal's structure and ground state.", "Nearly all the compounds of At from which the hull is built are copies of like elements' compounds, so a missing competing phase is likelier than usual.", "Spin–orbit coupling, left out unless a result names it, is strong in At. In our r²SCAN tests it raised four astatides' formation energies by 0.2 eV per At atom, lowered KAtF₄'s by as much, and narrowed the astatides' gaps by up to 0.9 eV."], "caution": "Some of these results are doubtful; see the notes after them.", "values": {"band_gap_eV": 1.25, "gap_type": "indirect", "valence_top_at": "zone-boundary point k = (0, 1, 0)", "conduction_bottom_at": "near k = (0.17, 1, 0.37)", "least_direct_gap_eV": 1.49, "least_direct_gap_at": "Γ", "band_gap_with_spin_orbit_eV": 0.11, "least_direct_gap_with_spin_orbit_eV": 0.5}, "structure": {"cell": {"a": 6.999, "b": 12.12, "c": 6.967, "beta": 107.72}, "sites": [["Rh", "4g", 0, 0.1666, 0], ["At", "4i", 0.22, 0, 0.2386], ["At", "8j", 0.2536, 0.1759, 0.7652]], "relaxed_in": "r²SCAN+rVV10", "starting_structure": "a guess, made by putting other elements into another crystal's structure, with its cell estimated from like compounds, by learned potentials and a fit to DFT's volumes"}, "ground_state": {"method": "r²SCAN+rVV10", "program": "dft", "energy_above_hull_meV_per_atom": 0, "band_gap_eV": 0.72, "band_gap_with_spin_orbit_eV": 0.0, "magnetic_order": "none"}, "notes_on_the_results": {"notes": ["In so narrow a gap the coupling may have inverted the bands, which this calculation doesn't check.", "The remaining notes are on the crystal's structure and ground state.", "Spin–orbit coupling takes the ground state's density of states at the Fermi level from 0.00 to 0.12 per eV per atom."]}, "run_times": {"this_property": ["HSE06 single point with band energies, 3 runs (8 atoms): from 47 s (4×4×4 k-mesh, bands at 6 k-points) to 60 s (36 k-points, bands at 9 k-points) on 16 vCPUs, summing to 2.6 min.", "HSE06+SOC single point with band energies, 2 runs (8 atoms, 36 k-points): 9.2 min (bands at 1 k-point) and 11 min (bands at 5 k-points) on 32 vCPUs (Intel Xeon).", "Together these used 11 vCPU-hours."]}}